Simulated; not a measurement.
{"formula": "Li5CuF8", "space_group": "R-3m", "property": "orbital make-up of the electronic states", "method": {"name": "r²SCAN, with Löwdin's projections of the states", "program": "our DFT code", "known_error": "In our tests on 61 crystals, our DFT code and VASP agreed within 0.05 eV on a centre and 1 point on a share nine times in ten, but another choice of orbitals often changes a share by 10 to 60% of itself, and typically moves a centre by 0.1 eV, or by 0.3 for an early metal's d and 0.7 for a metal's p."}, "notes": ["Our DFT code projects the states on free atoms' orbitals, made orthogonal by Löwdin's method, and our own script averages over energy, so counts and shares are approximate.", "A shell's centre is the mean energy of the middle 80% of its filled states, over all its element's atoms, and its marks are the means around their 10% and 90% points. Its count includes its share of the bonds, so a formally empty shell has one too.", "What a shell has below the lowest energy that is counted, as in the 2s bands of N, O and F, is left out, so its count can be short.", "Energies are from the valence-band top, and states are counted down to −12 eV. A shell may have gaps between its marks, so its centre is a mean and needn't be a level. Weight in a distant band can pull a mark far out, and the centre too.", "The shares of the highest filled and the lowest empty state are means over any states that are degenerate with them. Those within 0.3 eV can differ, since a flatter band nearby can outweigh that state.", "The rest of the states lies in shells that aren't named, such as most elements' outer s, or in no orbital, as between the atoms. Most metals' empty p shells aren't projected on, so their neighbours' counts and shares take in part of that weight.", "The remaining notes are on the crystal's structure and ground state.", "r²SCAN can choose the wrong magnetic order, or give one to a crystal that really has none."], "caution": "The crystal's structure or ground state is in some doubt; see the notes after the results.", "values": {"filled_shells": {"Cu 3d": {"electrons_per_atom": 8.7, "centre_eV": -3.33, "lower_mark_eV": -5.4, "upper_mark_eV": -0.9}, "F 2p": {"electrons_per_atom": 5.7, "centre_eV": -1.71, "lower_mark_eV": -3.8, "upper_mark_eV": -0.3}}, "shares_within_0.3_eV_of_the_valence_band_top_percent": {"F 2p": 93, "Cu 3d": 6, "the rest": 1}, "shares_within_0.3_eV_of_the_conduction_band_bottom_percent": {"Cu 3d": 57, "F 2p": 41, "the rest": 3}, "shares_of_the_highest_filled_state_percent": {"F 2p": 96, "Cu 3d": 4, "the rest": 1}, "shares_of_the_lowest_empty_state_percent": {"Cu 3d": 59, "F 2p": 37, "the rest": 4}}, "structure": {"cell": {"a": 5.709, "c": 14.452}, "sites": [["Li", "6c", 0, 0, 0.359], ["Li", "9d", 0.5, 0, 0.5], ["Cu", "3a", 0, 0, 0], ["F", "6c", 0, 0, 0.2338], ["F", "18h", 0.1545, 0.8455, 0.0772]], "relaxed_in": "r²SCAN", "starting_structure": "a calculated one from the Materials Project"}, "ground_state": {"method": "r²SCAN", "program": "our DFT code", "energy_above_hull_meV_per_atom": 9, "magnetic_order": "antiferromagnetic"}, "notes_on_the_results": {"notes": ["The remaining notes are on the crystal's structure and ground state.", "Learned potentials relaxed some other structures of this formula and put them higher, and DFT didn't calculate them, so one may still be lower.", "Without a U, the gap in r²SCAN of a compound with moments on an open d shell can be several times too narrow."]}, "run_times": {"this_property": ["Our DFT code, r²SCAN single point with density of states (28 atoms, 75 k-points, 700-point k-mesh for the density of states, spin-polarised): 1.7 min on 16 vCPUs (Intel Xeon)."]}}